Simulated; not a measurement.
{"material": "monolayer WS₂ on NiTe₂", "family": "contacts to monolayer semiconductors", "design": {"channel": "WS2", "contact": "NiTe2", "face": null}, "system": "monolayer WS₂ on NiTe₂", "channel": "WS₂", "contact": "NiTe₂", "contact_structure": "1T", "contact_face": "(0001)", "method": "One unstrained sheet on a slab of the contact, relaxed in r²SCAN+rVV10 by our DFT code, with 0.1 eV of Gaussian smearing, from a structure that the learned potential PET-MAD had chosen and relaxed. The free sheet's HSE06 band edges, with spin–orbit shifts from r²SCAN in VASP, are placed by the electrostatic potential at the sheet's innermost atoms. The values are the cells' weighted mean.", "check_against_measurements": {"summary": "Against published spectra of 18 monolayers on clean conductors (such as those of Bruix et al.), hole barriers were 0.20 eV off (root mean square, and 0.64 at worst), and the change from one channel to another 0.13 eV off, while three monolayer transistors' electron barriers (Xing et al. and Liu et al.) were 0.16 to 0.63 eV under the calculated ones. The change from one contact to another is much less sure: in those spectra it was 0.23 eV off, no better than predicting no change (0.20), and in devices, mostly of thicker flakes that were calculated as one sheet, it was 0.34 eV off against 0.42, a gain that rests on one laboratory's series, with only 5 of 14 large calculated changes measured at half their size or more. One more measured contact gave no result, as its relaxation didn't settle. A later comparison, with one spectrum each of MoSSe, WSSe, PtTe₂, phosphorene, arsenene and PbI₂ (such as that of Sakano et al.), was worse: their hole barriers were 0.38 eV off (0.73 for phosphorene), and a change of channel 0.41 eV, against 0.73 for predicting none. Beyond those, only the dichalcogenides of Mo and W, PtSe₂, InSe and GaSe were compared. The other properties, the metallic compounds and most of the other contacts weren't.", "properties": {"electron barrier": {"bar": "missed, with an error of 0.23 eV in a change of contact in spectra, against 0.20 for predicting no change, though it met the bar in devices and, over all the spectra, for a change of channel", "least_change_taken_as_resolved": "0.45 eV"}, "hole barrier": {"bar": "missed, with an error of 0.23 eV in a change of contact in spectra, against 0.20 for predicting no change, though it met the bar in devices and, over all the spectra, for a change of channel", "least_change_taken_as_resolved": "0.45 eV"}}, "failed": {"a barrier's change between two contacts, against spectra": "an error in a change of 0.23 eV, against a bar of 0.40 and 0.20 for predicting no change, though it beat that against devices"}}, "limits": "This is an ideal, clean and static contact to an undoped sheet, unlike a metal that is evaporated straight onto one. The free sheet's edges are moved rigidly, which leaves out the contact's screening of the gap and the mixing of their states. Barriers read from transistors can be far lower. Only Fe, Co and Ni have spin, and no charge density wave is looked for. The sheet can shift one thin slab's work function by up to about 0.3 eV.", "definitions": "The electron barrier is the sheet's conduction edge less the Fermi level, and the hole barrier the Fermi level less its valence edge. The spacing is between the two facing planes of atoms. The work of separation parts the two without letting either relax.", "free_sheet": {"lattice_A": [3.17, 3.17], "ionisation_energy_eV": 5.89, "electron_affinity_eV": 3.823}, "values": {"electron_barrier_eV": 0.842, "hole_barrier_eV": 1.224, "work_function_of_slab_underside_eV": 4.665, "vacuum_level_change_on_adding_sheet_eV": 0.011, "rigid_work_of_separation_J_per_m2": 0.299, "spacing_between_outer_planes_A": 3.487}, "cells": [{"contact_thickness": "2 layers", "contact_strains": [0.0291, -0.0343], "area_A2": 191.4, "weight": 1, "values": {"electron_barrier_eV": 0.842, "hole_barrier_eV": 1.224, "work_function_of_slab_underside_eV": 4.665, "vacuum_level_change_on_adding_sheet_eV": 0.011, "rigid_work_of_separation_J_per_m2": 0.299, "spacing_between_outer_planes_A": 3.487}, "largest_force_eV_per_A": 0.012, "structure_from_learned_potential": {"cell_A": [[-3.17, 10.98, 0.0], [-15.848, -5.49, 0.0], [0.0, 0.0, 28.624]], "symbols": ["W", "S", "S", "W", "S", "S", "W", "S", "S", "W", "S", "S", "W", "S", "S", "W", "S", "S", "W", "S", "S", "W", "S", "S", "W", "S", "S", "W", "S", "S", "W", "S", "S", "W", "S", "S", "W", "S", "S", "W", "S", "S", "W", "S", "S", "W", "S", "S", "W", "S", "S", "W", "S", "S", "W", "S", "S", "W", "S", "S", "W", "S", "S", "W", "S", "S", "Te", "Te", "Te", "Te", "Te", "Te", "Te", "Te", "Te", "Te", "Te", "Te", "Te", "Te", "Te", "Ni", "Ni", "Ni", "Ni", "Ni", "Ni", "Ni", "Ni", "Ni", "Ni", "Ni", "Ni", "Ni", "Ni", "Ni", "Te", "Te", "Te", "Te", "Te", "Te", "Te", "Te", "Te", "Te", "Te", "Te", "Te", "Te", "Te", "Te", "Te", "Te", "Te", "Te", "Te", "Te", "Te", "Te", "Te", "Te", "Te", "Te", "Te", "Te", "Ni", "Ni", "Ni", "Ni", "Ni", "Ni", "Ni", "Ni", "Ni", "Ni", "Ni", "Ni", "Ni", "Ni", "Ni", "Te", "Te", "Te", "Te", "Te", "Te", "Te", "Te", "Te", "Te", "Te", "Te", "Te", "Te", "Te"], "positions_A": [[-16.884, 6.205, 20.069], [-16.886, 8.043, 21.621], [-16.892, 8.026, 18.502], [-18.475, 8.949, 20.051], [-18.47, 10.785, 21.604], [-18.47, 10.773, 18.477], [-20.053, 11.695, 20.039], [-20.05, 13.52, 21.611], [-20.041, 13.532, 18.486], [-13.713, 6.21, 20.05], [-13.712, 8.041, 21.607], [-13.722, 8.038, 18.478], [-15.302, 8.952, 20.047], [-15.302, 10.783, 21.603], [-15.301, 10.776, 18.473], [-16.885, 11.695, 20.037], [-16.88, 13.522, 21.607], [-16.882, 13.532, 18.479], [-18.464, 14.442, 20.052], [-18.462, 16.27, 21.623], [-18.472, 16.28, 18.503], [-10.548, 6.204, 20.044], [-10.546, 8.037, 21.601], [-10.542, 8.029, 18.472], [-12.128, 8.949, 20.037], [-12.131, 10.775, 21.606], [-12.116, 10.782, 18.48], [-13.713, 11.689, 20.041], [-13.719, 13.517, 21.612], [-13.705, 13.519, 18.487], [-15.298, 14.439, 20.044], [-15.298, 16.27, 21.609], [-15.302, 16.269, 18.481], [-8.961, 8.95, 20.039], [-8.955, 10.777, 21.609], [-8.952, 10.789, 18.484], [-10.54, 11.693, 20.054], [-10.543, 13.522, 21.624], [-10.54, 13.527, 18.508], [-12.131, 14.435, 20.061], [-12.134, 16.273, 21.616], [-12.132, 16.255, 18.494], [-5.791, 8.948, 20.039], [-5.792, 10.775, 21.609], [-5.784, 10.781, 18.48], [-7.372, 11.698, 20.046], [-7.37, 13.526, 21.614], [-7.38, 13.533, 18.488], [-8.959, 14.444, 20.06], [-8.959, 16.278, 21.614], [-8.97, 16.27, 18.491], [-10.55, 17.185, 20.05], [-10.547, 19.019, 21.605], [-10.548, 19.011, 18.479], [-2.618, 8.945, 20.052], [-2.625, 10.774, 21.624], [-2.611, 10.776, 18.505], [-4.206, 11.691, 20.054], [-4.21, 13.526, 21.613], [-4.205, 13.513, 18.486], [-5.79, 14.441, 20.044], [-5.79, 16.273, 21.603], [-5.791, 16.269, 18.473], [-7.376, 17.185, 20.041], [-7.379, 19.012, 21.606], [-7.369, 19.015, 18.478], [-0.024, 0.23, 15.107], [-1.065, 3.882, 15.109], [-3.812, 1.296, 15.121], [-6.577, -1.271, 15.118], [-2.135, 7.516, 15.109], [-4.833, 4.953, 15.109], [-7.626, 2.401, 15.096], [-10.361, -0.158, 15.127], [-13.073, -2.718, 15.108], [-5.913, 8.626, 15.132], [-8.66, 6.085, 15.106], [-11.428, 3.519, 15.123], [-14.166, 0.932, 15.127], [-12.462, 7.157, 15.111], [-15.223, 4.573, 15.106], [-1.638, 1.756, 13.784], [-2.677, 5.405, 13.764], [-5.426, 2.836, 13.791], [-8.185, 0.276, 13.786], [-3.744, 9.072, 13.793], [-6.467, 6.504, 13.799], [-9.241, 3.955, 13.794], [-11.982, 1.384, 13.804], [-14.718, -1.184, 13.794], [-4.378, -0.826, 13.803], [-10.289, 7.6, 13.773], [-13.041, 5.039, 13.784], [-15.789, 2.46, 13.788], [-10.906, -2.277, 13.782], [-16.838, 6.137, 13.795], [-2.2, -0.369, 12.496], [-3.256, 3.288, 12.472], [-5.995, 0.717, 12.494], [-8.734, -1.836, 12.47], [-4.297, 6.956, 12.481], [-7.048, 4.387, 12.497], [-9.802, 1.831, 12.496], [-12.535, -0.734, 12.496], [-15.292, -3.302, 12.493], [-8.096, 8.037, 12.493], [-10.862, 5.482, 12.478], [-13.605, 2.916, 12.493], [-16.337, 0.347, 12.475], [-14.659, 6.585, 12.485], [-17.403, 4.018, 12.492], [0.0, 0.0, 9.641], [-1.056, 3.66, 9.641], [-3.804, 1.098, 9.641], [-6.55, -1.464, 9.641], [-2.113, 7.32, 9.641], [-4.86, 4.758, 9.641], [-7.607, 2.196, 9.641], [-10.354, -0.366, 9.641], [-13.101, -2.928, 9.641], [-5.916, 8.418, 9.641], [-8.663, 5.856, 9.641], [-11.41, 3.294, 9.641], [-14.157, 0.732, 9.641], [-12.467, 6.954, 9.641], [-15.214, 4.392, 9.641], [-1.62, 1.586, 8.342], [-2.676, 5.246, 8.342], [-5.423, 2.684, 8.342], [-8.17, 0.122, 8.342], [-3.733, 8.906, 8.342], [-6.48, 6.344, 8.342], [-9.227, 3.782, 8.342], [-11.974, 1.22, 8.342], [-14.721, -1.342, 8.342], [-4.367, -0.976, 8.342], [-10.283, 7.442, 8.342], [-13.03, 4.88, 8.342], [-15.777, 2.318, 8.342], [-10.917, -2.44, 8.342], [-16.834, 5.978, 8.342], [-2.184, -0.488, 7.0], [-3.24, 3.172, 7.0], [-5.987, 0.61, 7.0], [-8.734, -1.952, 7.0], [-4.296, 6.832, 7.0], [-7.043, 4.27, 7.0], [-9.79, 1.708, 7.0], [-12.537, -0.854, 7.0], [-15.284, -3.416, 7.0], [-8.1, 7.93, 7.0], [-10.847, 5.368, 7.0], [-13.594, 2.806, 7.0], [-16.341, 0.244, 7.0], [-14.65, 6.466, 7.0], [-17.397, 3.904, 7.0]]}, "structure_after_dft": {"cell_A": [[-3.17, 10.98, 0.0], [-15.848, -5.49, 0.0], [0.0, 0.0, 28.624]], "symbols": ["W", "S", "S", "W", "S", "S", "W", "S", "S", "W", "S", "S", "W", "S", "S", "W", "S", "S", "W", "S", "S", "W", "S", "S", "W", "S", "S", "W", "S", "S", "W", "S", "S", "W", "S", "S", "W", "S", "S", "W", "S", "S", "W", "S", "S", "W", "S", "S", "W", "S", "S", "W", "S", "S", "W", "S", "S", "W", "S", "S", "W", "S", "S", "W", "S", "S", "Te", "Te", "Te", "Te", "Te", "Te", "Te", "Te", "Te", "Te", "Te", "Te", "Te", "Te", "Te", "Ni", "Ni", "Ni", "Ni", "Ni", "Ni", "Ni", "Ni", "Ni", "Ni", "Ni", "Ni", "Ni", "Ni", "Ni", "Te", "Te", "Te", "Te", "Te", "Te", "Te", "Te", "Te", "Te", "Te", "Te", "Te", "Te", "Te", "Te", "Te", "Te", "Te", "Te", "Te", "Te", "Te", "Te", "Te", "Te", "Te", "Te", "Te", "Te", "Ni", "Ni", "Ni", "Ni", "Ni", "Ni", "Ni", "Ni", "Ni", "Ni", "Ni", "Ni", "Ni", "Ni", "Ni", "Te", "Te", "Te", "Te", "Te", "Te", "Te", "Te", "Te", "Te", "Te", "Te", "Te", "Te", "Te"], "positions_A": [[-16.884, 6.205, 20.106], [-16.886, 8.042, 21.658], [-16.892, 8.026, 18.538], [-18.472, 8.949, 20.088], [-18.47, 10.784, 21.642], [-18.468, 10.774, 18.514], [-20.052, 11.695, 20.075], [-20.049, 13.52, 21.647], [-20.042, 13.532, 18.522], [-13.712, 6.209, 20.088], [-13.712, 8.041, 21.644], [-13.722, 8.038, 18.516], [-15.303, 8.952, 20.085], [-15.301, 10.782, 21.643], [-15.302, 10.778, 18.513], [-16.884, 11.696, 20.078], [-16.879, 13.522, 21.646], [-16.882, 13.532, 18.516], [-18.463, 14.444, 20.091], [-18.46, 16.271, 21.66], [-18.472, 16.28, 18.539], [-10.546, 6.204, 20.082], [-10.545, 8.037, 21.639], [-10.542, 8.031, 18.509], [-12.128, 8.95, 20.075], [-12.13, 10.774, 21.645], [-12.118, 10.784, 18.518], [-13.713, 11.691, 20.081], [-13.719, 13.516, 21.651], [-13.705, 13.521, 18.524], [-15.296, 14.439, 20.083], [-15.297, 16.269, 21.646], [-15.302, 16.27, 18.516], [-8.959, 8.952, 20.078], [-8.953, 10.777, 21.648], [-8.954, 10.79, 18.522], [-10.54, 11.694, 20.094], [-10.542, 13.522, 21.664], [-10.54, 13.528, 18.548], [-12.129, 14.435, 20.101], [-12.135, 16.272, 21.655], [-12.131, 16.256, 18.533], [-5.79, 8.949, 20.078], [-5.79, 10.775, 21.646], [-5.787, 10.782, 18.515], [-7.37, 11.698, 20.086], [-7.367, 13.526, 21.652], [-7.382, 13.534, 18.526], [-8.959, 14.444, 20.101], [-8.958, 16.279, 21.654], [-8.972, 16.269, 18.53], [-10.55, 17.185, 20.091], [-10.546, 19.02, 21.644], [-10.548, 19.01, 18.515], [-2.617, 8.946, 20.088], [-2.624, 10.772, 21.659], [-2.61, 10.776, 18.538], [-4.204, 11.69, 20.089], [-4.209, 13.524, 21.648], [-4.205, 13.515, 18.521], [-5.789, 14.441, 20.08], [-5.789, 16.272, 21.639], [-5.792, 16.27, 18.508], [-7.376, 17.186, 20.078], [-7.377, 19.012, 21.643], [-7.371, 19.016, 18.512], [-0.021, 0.276, 15.027], [-1.067, 3.929, 15.038], [-3.812, 1.346, 15.043], [-6.571, -1.221, 15.038], [-2.13, 7.567, 15.037], [-4.836, 5.007, 15.034], [-7.622, 2.452, 15.013], [-10.357, -0.108, 15.041], [-13.08, -2.665, 15.026], [-5.914, 8.676, 15.051], [-8.666, 6.13, 15.028], [-11.427, 3.565, 15.043], [-14.164, 0.981, 15.047], [-12.461, 7.21, 15.04], [-15.218, 4.629, 15.026], [-1.636, 1.805, 13.704], [-2.678, 5.458, 13.69], [-5.425, 2.891, 13.707], [-8.179, 0.331, 13.7], [-3.742, 9.122, 13.711], [-6.474, 6.556, 13.717], [-9.24, 4.002, 13.708], [-11.982, 1.434, 13.719], [-14.723, -1.132, 13.712], [-4.375, -0.773, 13.719], [-10.29, 7.653, 13.694], [-13.038, 5.092, 13.703], [-15.786, 2.517, 13.708], [-10.91, -2.226, 13.701], [-16.837, 6.189, 13.714], [-2.198, -0.32, 12.426], [-3.251, 3.34, 12.406], [-5.99, 0.769, 12.422], [-8.737, -1.784, 12.402], [-4.3, 7.005, 12.415], [-7.047, 4.438, 12.427], [-9.804, 1.878, 12.423], [-12.54, -0.685, 12.426], [-15.294, -3.25, 12.425], [-8.1, 8.091, 12.424], [-10.861, 5.535, 12.409], [-13.604, 2.968, 12.424], [-16.342, 0.403, 12.41], [-14.656, 6.634, 12.416], [-17.404, 4.068, 12.425], [0.0, 0.0, 9.654], [-1.056, 3.66, 9.654], [-3.804, 1.098, 9.654], [-6.55, -1.464, 9.654], [-2.113, 7.32, 9.654], [-4.86, 4.758, 9.654], [-7.607, 2.196, 9.654], [-10.354, -0.366, 9.654], [-13.101, -2.928, 9.654], [-5.916, 8.418, 9.654], [-8.663, 5.856, 9.654], [-11.41, 3.294, 9.654], [-14.157, 0.732, 9.654], [-12.467, 6.954, 9.654], [-15.214, 4.392, 9.654], [-1.62, 1.586, 8.361], [-2.676, 5.246, 8.361], [-5.423, 2.684, 8.361], [-8.17, 0.122, 8.361], [-3.733, 8.906, 8.361], [-6.48, 6.344, 8.361], [-9.227, 3.782, 8.361], [-11.974, 1.22, 8.361], [-14.721, -1.342, 8.361], [-4.367, -0.976, 8.361], [-10.283, 7.442, 8.361], [-13.03, 4.88, 8.361], [-15.777, 2.318, 8.361], [-10.917, -2.44, 8.361], [-16.834, 5.978, 8.361], [-2.184, -0.488, 7.026], [-3.24, 3.172, 7.026], [-5.987, 0.61, 7.026], [-8.734, -1.952, 7.026], [-4.296, 6.832, 7.026], [-7.043, 4.27, 7.026], [-9.79, 1.708, 7.026], [-12.537, -0.854, 7.026], [-15.284, -3.416, 7.026], [-8.1, 7.93, 7.026], [-10.847, 5.368, 7.026], [-13.594, 2.806, 7.026], [-16.341, 0.244, 7.026], [-14.65, 6.466, 7.026], [-17.397, 3.904, 7.026]]}}], "run_times": ["starting structure from the learned potential PET-MAD (156 atoms): 35 s on 16 vCPUs (Intel Xeon).", "r²SCAN+rVV10 relaxation in our DFT code (156 atoms): 1,464 s on 60 vCPUs (Intel Xeon).", "r²SCAN+rVV10 single point in our DFT code (156 atoms): 574 s on 60 vCPUs (AMD EPYC).", "r²SCAN+rVV10 single points on the whole and its two parts in our DFT code (156 atoms): 604 s on 60 vCPUs (AMD EPYC)."]}